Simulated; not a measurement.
{"formula": "AgAlSe2", "space_group": "I-42d", "property": "the gap and the moments in a hybrid functional", "method": {"name": "a hybrid functional, starting from the crystal as relaxed in r²SCAN", "program": "dft", "settings": {"hybrid": "PBE0"}, "run_in": "PBE0", "as_run": ["The DFT code calculated the crystal as relaxed in r²SCAN, with no atom moved, in PBE0, which has 25% exact exchange at every range, with the rest of exchange and correlation from PBE."], "in_general": "Bands and any moments are made self-consistent in the hybrid from the ground state's magnetic order, with atoms held and without spin–orbit coupling. The less a crystal screens, the more exact exchange it needs. In our tests against 125 nonmagnetic solids' measured gaps, HSE06 was mostly nearer where PBE0 gave under 5 eV, which averaged 0.5 too wide. PBE0 was nearer above. Beyond 6.5 eV both fell short. The DFT code gives the levels and the moments, and our own scripts find the band edges among them."}, "notes": ["The DFT code calculated the crystal as relaxed in r²SCAN, with no atom moved, in PBE0, which has 25% exact exchange at every range, with the rest of exchange and correlation from PBE."], "structure": {"cell": {"a": 6, "c": 10.939}, "sites": [["Ag", "4a", 0, 0, 0], ["Al", "4b", 0, 0, 0.5], ["Se", "8d", 0.2876, 0.25, 0.125]], "relaxed_in": "r²SCAN", "starting_structure": "a measured one from the Crystallography Open Database"}, "values": {"band_gap_by_PBE0_in_eV": 2.95}, "notes_on_the_results": {"notes": ["Band gap (PBE0): 2.95 eV, direct, at Γ. r²SCAN's own gap is 1.79 eV, and direct."]}, "run_times": {"this_calculation": ["PBE0 single point with band energies (8 atoms, 75 k-points, bands at 4 k-points): 30 s on 16 vCPUs (AMD EPYC)."]}}